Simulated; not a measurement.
{"formula": "BaF2", "space_group": "Fm-3m", "property": "relaxed structure and ground state", "method": {"name": "PBE0", "program": "dft", "in_general": "The crystal is relaxed with density functional theory in a plane-wave PAW code, using PBE0, a hybrid functional with a quarter of exact exchange, with spin. DFT starts from a learned potential's guess (PET-MAD or PET-OMat) where that lies near the starting structure, and from the starting structure too where the guess goes far. A few collinear magnetic orders are tried wherever a moment survives, and the relaxation keeps the starting symmetry unless such an order lowers it. All this is at 0 K, for perfectly ordered crystals, without zero-point energy, spin–orbit coupling, a Hubbard U or long-range dispersion forces. Here r²SCAN relaxes each crystal first and searches its magnetic orders. PBE0 then relaxes it again on a coarser k-mesh, and its energy is corrected to the usual mesh by the change that r²SCAN shows between the two. In HSE06, where we tested it, that leaves an error of about 2 meV per atom in an insulator, and up to 20 in a metal. Where both functionals give a crystal no moments and a gap of over 0.15 eV, and r²SCAN shows that the coarser mesh displaces its structure, that is corrected in the same way."}, "values": {"volume_Å3_per_atom": 19.9, "density_g_per_cm3": 4.88, "formation_energy_eV_per_atom": -4.068, "band_gap_eV": 9.51, "least_direct_gap_eV": 9.62, "magnetic_order": "none"}, "structure": {"cell": {"a": 6.205}, "sites": [["Ba", "4a", 0, 0, 0], ["F", "8c", 0.25, 0.25, 0.25]], "relaxed_in": "PBE0", "starting_structure": "a measured one from the Crystallography Open Database", "before_relaxation": {"space_group": "Fm-3m", "cell": {"a": 6.2}, "sites": [["Ba", "4a", 0, 0, 0], ["F", "8c", 0.25, 0.25, 0.25]]}}, "measured": ["Measured at an unlisted temperature: a = 6.200 Å (Wyckoff, Crystal Structures, volume 1, 1963; COD 9009004). The relaxed volume is 0.2% larger."], "notes_on_the_results": {"notes": ["Relaxed BaF₂: space group Fm-3m, 3 atoms in the primitive cell, 19.90 Å³ per atom, 4.88 g/cm³", "Neighbours: Ba has 8 F at 2.69 Å [BaF₈ cube]. F has 4 Ba at 2.69 Å.", "Formation energy: −4.068 eV per atom, from bcc Ba (space group Im-3m) and F₂ molecules.", "Magnetism: no moments.", "r²SCAN had relaxed the crystal to 19.81 Å³ per atom.", "Band gap (PBE0): 9.51 eV, indirect, from a point near k = (0.46, 0.46, 0) to Γ. The least direct gap is 9.62 eV, at Γ. On this structure r²SCAN's gap is 7.39 eV, and its least direct gap is 7.49 eV. Here k is in the reciprocal axes of the conventional cell."]}, "run_times": {"this_calculation": ["r²SCAN single point, 4 runs (3 atoms): from 1 s (9×9×9 k-mesh) to 3 s (6×6×6 k-mesh, spin-polarised) on 4 vCPUs, summing to 7 s.", "r²SCAN relaxation (3 atoms, 6×6×6 k-mesh, 4 steps): 3 s on 4 vCPUs (Intel Xeon).", "PBE0 relaxation (3 atoms, 4×4×4 k-mesh, 4 steps): 14 s on 16 vCPUs (Intel Xeon).", "r²SCAN single point with band energies, 2 runs (3 atoms, 6×6×6 k-mesh): 1 s (bands at 11 k-points) and 4 s (bands at 46 k-points) on 4 vCPUs.", "PBE0 single point with band energies (3 atoms, 5×5×5 k-mesh, bands at 2 k-points): 8 s on 16 vCPUs (Intel Xeon).", "Together these used 6.9 vCPU-minutes."]}}